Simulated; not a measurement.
{"formula": "BaTaTeO6", "space_group": "P-31c", "property": "lattice thermal conductivity", "of": {"temperature_K": 300}, "method": {"name": "harmonic phonons by finite displacements in r²SCAN", "program": "Our DFT code for the forces and phonopy 4.13 for the interpolation, with our own scripts for the force constants and sums", "known_error": "In our tests of r²SCAN, 11 of 136 crystals with a measured structure had an imaginary mode, and in 7 crystals whose lowest mode was at 20i to 73i cm⁻¹, VASP's lay within 9 cm⁻¹ of it."}, "notes": ["The electrons are smeared by 0.15 eV, which weakens any anomaly that comes from the Fermi surface.", "In a metal an imaginary mode can depend on the functional: in our test on a compound without moments, one of about 70i cm⁻¹ in r²SCAN was a real 75 in PBEsol.", "The k-points can move a metal's low modes far: in our tests a denser mesh raised one by half in one metal, and made a large imaginary one real in another.", "The values leave out spin–orbit coupling."], "caution": "Some of these results are doubtful; see the notes after them.", "values": {"conductivity_W_per_m_K": null}, "structure": {"cell": {"a": 5.446, "c": 11.331}, "sites": [["Ba", "2b", 0, 0, 0], ["Ta", "2c", "1/3", "2/3", 0.25], ["Te", "2d", "2/3", "1/3", 0.25], ["O", "12i", 0.0046, 0.399, 0.15]], "relaxed_in": "r²SCAN", "starting_structure": "a calculated one from the Alexandria database"}, "ground_state": {"method": "r²SCAN", "program": "our DFT code", "energy_above_hull_meV_per_atom": 133, "magnetic_order": "none"}, "notes_on_the_results": {"notes": ["No conductivity was calculated, since the Boltzmann equation needs every phonon to be real.", "The imaginary modes weren't calculated again with more k-points, although too few can make one where the bands are steep.", "There are imaginary modes at 2 of the 4 wavevectors that were calculated. The lowest calculated mode is 605i cm⁻¹ at M. It has 95% of its kinetic energy on O, and moves the atoms mostly perpendicular to c. O moves furthest. So the crystal, as calculated, would distort at 0 K.", "The remaining notes are on the crystal's structure and ground state.", "By the formula's charges, its Te has a partly filled s shell, so in the real crystal those ions may split into two valences and open a gap. In our tests BaBiO₃, SrBiO₃ and BiO₂ were metals with one Bi site, but had gaps in lower forms with two."]}, "run_times": {"this_property": ["Our DFT code, r²SCAN single point (18 atoms, 192 k-points): 27 s on 4 vCPUs (Intel Xeon).", "Our DFT code, r²SCAN single point, 47 runs: from 11 s (18 atoms, 192 k-points) to 83 s (36 atoms, 96 k-points) on 16 vCPUs, summing to 31 min.", "phonopy, phonon spectrum and thermal properties from given force constants (18 atoms): 2 s on 4 vCPUs (AMD EPYC).", "phonopy, phonon density of states from given force constants (18 atoms): 1 s on 4 vCPUs (AMD EPYC).", "Together these used 8.2 vCPU-hours."]}}